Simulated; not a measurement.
{"formula": "Rb3Ac3NpS8", "space_group": "R-3m", "property": "magnetic ground state among collinear orders", "method": {"name": "r²SCAN+rVV10", "program": "dft", "known_error": "On compounds of Ce, Yb and the actinides in our tests, it told rightly whether a magnet has a net moment or is an antiferromagnet in 29 of 41, and gave moments to 30 of 43 that have no magnetic order."}, "notes": ["The moments are spins alone, and a site's is that within a sphere whose radius is about 0.4 of its atom's shortest bond.", "The values with spin–orbit coupling rest on a further run, with no atom moved and the spins started along c. All the others leave it out. A small change in an actinide's spin doesn't show that the coupling matters little.", "A partly filled 5f shell has several states in r²SCAN, and a calculation can end in one that is up to 0.1 eV per atom above the lowest, with another gap and another ranking of the magnetic orders.", "The moments on neptunium are the spins alone, without the orbital moment, which opposes the spin and is usually as large or larger. The real moments on neptunium, and their order, may be quite different, or they may vanish.", "r²SCAN puts the filled 5f levels of neptunium too high and the empty ones too low, so the real gap may be much wider than r²SCAN's.", "With spin–orbit coupling a gap in r²SCAN+rVV10 is usually too narrow, so it needn't be nearer the real one than the gap without."], "caution": "Some of these results are doubtful; see the notes after them.", "structure": {"cell": {"a": 8.684, "c": 23.098}, "sites": [["Rb", "9d", 0.5, 0, 0.5], ["Ac", "9e", 0.5, 0, 0], ["Np", "3a", 0, 0, 0], ["S", "6c", 0, 0, 0.2642], ["S", "18h", 0.1531, 0.8469, 0.0642]], "relaxed_in": "r²SCAN+rVV10", "starting_structure": "a calculated one from the Alexandria database"}, "values": {"magnetic_order": "ferromagnetic", "kind_of_order_is_decided_in_this_method": false, "net_moment_μB_per_formula_unit": 3.0, "magnetisation_T": 0.07, "site_moments_μB": {"Np": 2.96}, "with_spin_orbit": {"sizes_of_spin_moments_μB": {"Np": 2.8}, "net_spin_moment_μB_per_formula_unit": 2.87}, "without_it_on_the_same_k_points": {"sizes_of_spin_moments_μB": {"Np": 2.96}, "net_spin_moment_μB_per_formula_unit": 3.0}}, "ground_state": {"method": "r²SCAN+rVV10", "program": "dft", "energy_above_hull_meV_per_atom": 44}, "notes_on_the_results": {"notes": ["By their coarse meshes of k-points, the list's energies can be several meV off.", "The magnetic order is undecided, since the lowest states are too close to rank with confidence. One of them has opposed spins and no net moment, and the values are for another.", "This is the lowest state found from six collinear starts. The list's distances and energies, per Np, are from rougher runs with fewer k-points, on the structure relaxed from parallel spins. With the full k-points, and relaxed only where that promised a gain, the best other state lies within 0.1 meV per Np of it. The list leaves out further states, from +208 up."]}}